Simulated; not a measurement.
{"formula": "Cd2ZnS3", "space_group": "Imm2", "property": "piezoelectric response", "method": {"name": "r²SCAN, from the Berry phases and stresses of strained cells, the Born charges and the vibrations at Γ, at 0 K", "program": "dft", "known_error": "In our tests of r²SCAN on three crystals like wurtzite, d₃₃ was 2 to 20% from the measured one, and a soft crystal's coefficients, or those whose electrons' and atoms' parts largely cancel, can be much further off."}, "notes": ["The coefficients are the independent ones of one domain, in Voigt's notation, with x along a and y in the plane of a and b. e is for a held strain, and d for a free crystal.", "The remaining notes are on the crystal's structure and ground state.", "The gap in r²SCAN is typically 20 to 30% too narrow, by our tests."], "values": {"largest_longitudinal_e_C_per_m2": 0.3, "largest_longitudinal_d_pC_per_N": 4.8, "largest_shear_d_pC_per_N": 8.6, "size_of_hydrostatic_d_pC_per_N": 0.2, "largest_longitudinal_g_mV_m_per_N": 57.9, "largest_thickness_coupling_k2_percent": 1.0, "largest_shear_thickness_coupling_k2_percent": 2.8, "largest_clamped_film_e31f_C_per_m2": 0.3, "largest_harvesting_figure_GPa": 1.1, "e_C_per_m2": {"e15": 0.26, "e24": -0.27, "e31": 0.23, "e32": -0.25, "e33": 0.03}, "d_pC_per_N": {"d15": 8.5, "d24": -8.6, "d31": 3.4, "d32": -4.1, "d33": 0.9}, "elastic_constants_GPa": {"C11": 98.3, "C12": 37.3, "C13": 56.4, "C22": 104, "C23": 59.1, "C33": 84.2, "C44": 31.6, "C55": 31.0, "C66": 11.9}}, "structure": {"cell": {"a": 4.013, "b": 12.119, "c": 5.743}, "sites": [["Cd", "4d", 0, 0.3368, 0], ["Zn", "2a", 0, 0, 0.0013], ["S", "2b", 0, 0.5, 0.7219], ["S", "4d", 0, 0.1578, 0.7689]], "relaxed_in": "r²SCAN", "starting_structure": "a calculated one from the Alexandria database"}, "ground_state": {"method": "r²SCAN", "program": "dft", "energy_above_hull_meV_per_atom": 12, "magnetic_order": "none"}, "notes_on_the_results": {"notes": ["The longitudinal e is largest in size along (x, y, z) = (0.81, 0.00, 0.59), at +0.30 C/m². Of that, −0.73 comes from the electrons with the atoms held, and +1.03 from the atoms' shifts, to which the vibration at 235 cm⁻¹ (74% S, 14% Cd and 12% Zn, by kinetic energy) gives +0.68.", "A plate's most nearly longitudinal thickness vibration has a coupling k² of up to 1.0%, with the plate's normal along (x, y, z) = (0.81, 0.00, 0.58). Along it, the static permittivity with the cell held is 9.1, and the stiffness against stretching is 106 GPa. A shear thickness vibration's k² is up to 2.8%, with the normal along b. Its motion is along (x, y, z) = (0.00, 0.00, 1.00), with an e of 0.27 C/m² in size and a stiffness at zero field of 31.6 GPa. The static permittivity along that normal is 9.0.", "In a film that its substrate holds in the plane, the transverse coefficient e₃₁,f, which is the charge on its faces for a stretch in the plane, is up to 0.30 C/m² in size, with the film's normal along (x, y, z) = (0.00, 0.81, 0.58). With that normal, e₃₁,f is +0.30 C/m² for a stretch along (x, y, z) = (0.00, −0.58, 0.81), against +0.25 for one across that. Of the +0.30, −0.67 comes from the electrons with the atoms held, and +0.97 from the atoms' shifts, to which the vibration at 245 cm⁻¹ (73% S, 15% Zn and 12% Cd, by kinetic energy) gives +0.78. The harvesting figure e₃₁,f²/ε is up to 1.1 GPa, with the normal along (x, y, z) = (0.00, 0.81, 0.58), where the film's relative permittivity is 9.1.", "In size, the largest longitudinal d is 4.8 pC/N, along (x, y, z) = (0.80, 0.00, 0.60). The largest voltage coefficient g of a plate with electrodes on its faces, which is d over the free crystal's permittivity, both along its normal, is 57.9 mV m/N, along (x, y, z) = (0.80, 0.00, 0.61). The largest shear coefficient of any cut is 8.6 pC/N in size, with the field along b, and the shear in a plane that contains the field. The hydrostatic coefficient, which is the polarisation that an equal pressure on all sides gives, is 0.2 pC/N in size. For a field along the polar axis, in whichever sense gives the larger result, the least of the three principal strain coefficients is −3.4 pC/N."]}, "run_times": {"this_property": ["r²SCAN DFPT Γ-point phonons, permittivity and Born charges with their ground state (6 atoms, 120 k-points, 540-point k-mesh for the density and further k-points of its own for the field's response): 2.2 min on 4 vCPUs (Intel Xeon 6975P-C).", "r²SCAN single point with Berry-phase polarisation, 7 runs (6 atoms, 8×8×8 k-mesh): 31 to 42 s each on 4 vCPUs (AMD EPYC), summing to 4.7 min.", "Together these used 27 vCPU-minutes."]}}